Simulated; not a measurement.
{"material": "amorphous Hf₆₆Si₃₄ oxide", "nominal_atomic_percent": {"Hf": 22.0, "O": 66.67, "Si": 11.33}, "how_its_cells_were_made": "The learned potential PET-MAD-S 1.6 cooled 6 melts of about 100 atoms (starting temperature 4000 to 4400 K) at 88 to 97 K/ps, with its pressure corrected to DFT's, to 45% of their starting temperature, and then to 300 K in a few ps. VASP, in r²SCAN+rVV10 without spin, then relaxed each glass's atoms and volume at 0 K. Springs kept the hot anions from pairing. So fast a quench leaves more disorder than a real glass has, and the composition may really crystallise or unmix.", "cells": 6, "density": {"method": "The volume that VASP's r²SCAN+rVV10 gave after the learned potential's quench.", "known_error": "It was 4% from the measured density (root mean square) in 45 oxide glasses and dense films.", "g_per_cm3": 6.83}, "thermal_conductivity": {"method": "Calculated by the harmonic theory of Allen and Feldman, in r²SCAN+rVV10 without spin, by our plane-wave PAW DFT code. That relaxed each cell's atoms again at its volume, to 0.003 eV/Å, and found its force constants by perturbation theory, at 500 eV and Γ. They were interpolated to 4×4×4 wavevectors, with the long-ranged forces of the Born charges. A mode's diffusivity sums its couplings to the others by the heat flux, and we gave that sum's delta function a Gaussian's standard deviation of 1.2 to 1.3 meV, which is four spacings of the lower half of the modes. The modes have Bose–Einstein statistics, and the structure is frozen at every temperature. Anharmonicity, the long free paths of sound waves, any electrons' heat and a film's interfaces are left out.", "known_error": "It usually reads low, and it failed its check on films. For about 55 bulk oxide glasses at room temperature, it gave a median 0.8 of the measured value, and 0.65 to 1.1 for eight in ten. About a quarter of those were measured as diffusivities, which we multiplied by our own heat capacities. For 19 oxide and nitride films the median was 0.8 too, but that range was 0.5 to 1.6, and it predicted the changes between one laboratory's films no better than assuming none. In–Zn and In–Ga–Zn oxides read 0.45 to 0.75, and no oxide of Hf or Zr could be checked. Other temperatures are nearly unchecked, and the cold values can be much lower still, as Si₃N₄'s was at 100 K.", "numerical_tests": "In tests on three to fourteen oxide cells each, other k-points, a higher cutoff or HSE06 moved the value at 300 K by under 2%. Twice the atoms moved Al₂O₃'s by 2%, and SiO₂'s by −1 ± 8%. VASP's force constants, with our own sum, agreed within 3% in two cells.", "cautions": ["Some of these results are doubtful; see the notes after them."], "at_300_k_w_per_m_k": 0.655, "its_standard_error_over_the_cells": 0.01, "by_cell_at_300_k_w_per_m_k": {"1": 0.663, "2": 0.636, "3": 0.709, "4": 0.642, "5": 0.649, "6": 0.63}, "thermal_diffusivity_at_300_k_mm2_per_s": 0.291, "by_temperature_w_per_m_k": {"100 K": 0.337, "150 K": 0.454, "200 K": 0.541, "250 K": 0.606, "300 K": 0.655, "400 K": 0.719, "500 K": 0.758, "600 K": 0.782}, "notes_on_the_results": {"cautions": ["In cell 1, some interpolated modes away from Γ are imaginary, and are left out."]}}, "minimum_thermal_conductivity": {"method": "Cahill and Pohl's formula, for comparison, with the speeds of sound from Voigt's averages of VASP's r²SCAN+rVV10 elastic constants. For those a learned potential proposed how the ions follow a strain.", "known_error": "For about 75 oxides and nitrides, the value at 300 K was a median 1.0 times the measured one, and 0.7 to 1.6 for eight in ten. Such cells' Young's moduli average about a fifth under the measured ones, so the speeds are probably a tenth low.", "longitudinal_and_transverse_speeds_km_per_s": [4.58, 2.45], "at_300_k_w_per_m_k": 0.87, "at_high_temperature_w_per_m_k": 0.96}, "thermodynamics": {"method": "Our harmonic sums over the same r²SCAN+rVV10 modes of our DFT code, at constant volume.", "known_error": "They weren't checked against measurements. They leave out anharmonicity, expansion, the glass transition and the configurational entropy.", "heat_capacity_j_per_g_k": {"100 K": 0.135, "150 K": 0.201, "200 K": 0.254, "250 K": 0.296, "300 K": 0.329, "400 K": 0.374, "500 K": 0.401, "600 K": 0.419}, "vibrational_entropy_at_300_k_j_per_k_and_mole_of_atoms": 18.4, "zero_point_energy_mev_per_atom": 79.9}, "vibrations": {"method": "Our sums over the same harmonic r²SCAN+rVV10 modes and Allen–Feldman diffusivities of our DFT code, with the cells pooled. A participation ratio is 1 where all atoms share a mode's energy equally.", "known_error": "They weren't checked against measurements. In four cells of various glasses, VASP's wavenumbers agreed within about 5 cm⁻¹ (root mean square). So small a cell describes the lowest band poorly, and overstates a localised mode's participation ratio.", "columns": ["per cent of the modes", "their mean diffusivity in mm²/s", "per cent of the conductivity at 300 K", "their mean participation ratio at Γ", "per cent of the infrared intensity at Γ, by the Born charges of every cell"], "by_wavenumber_per_cm": {"0 to 100": [9.0, 0.527, 23.1, 0.21, 0.5], "100 to 200": [16.8, 0.335, 26.5, 0.3, 3.4], "200 to 300": [14.3, 0.249, 15.5, 0.36, 8.8], "300 to 400": [12.6, 0.23, 11.3, 0.33, 13.7], "400 to 500": [12.2, 0.233, 9.6, 0.31, 15.7], "500 to 600": [10.5, 0.23, 6.8, 0.28, 12.3], "600 to 700": [6.2, 0.25, 3.7, 0.21, 7.7], "700 to 800": [4.5, 0.146, 1.2, 0.14, 5.8], "800 to 900": [4.5, 0.137, 0.9, 0.11, 9.3], "900 to 1000": [4.7, 0.128, 0.6, 0.11, 8.6], "1000 to 1100": [3.7, 0.226, 0.7, 0.09, 11.7], "1100 to 1200": [1.0, 0.127, 0.1, 0.05, 2.2], "1200 to 1300": [0.1, 0.049, 0.0, 0.02, 0.2]}}, "dielectric_response": {"method": "Perturbation theory in r²SCAN+rVV10 by our DFT code, on a shifted 2×2×2 mesh, with the ions' part from the harmonic modes at Γ. One soft mode can dominate that part in a cell, so these are medians over every cell.", "known_error": "These weren't themselves checked against measurements. In 356 oxide cells both constants were a median 2% above those of a method in VASP, whose static constant erred by about 25% against measured oxides. That one was 1.6 to 1.8 times too high for five of nine films with much La or Zr, and only 0.4 to 0.6 of the four highest measured constants, those of Nb₂O₅, SrTa₂O₆, LaLuO₃ and a bismuth borate.", "electronic_dielectric_constant": 3.51, "static_dielectric_constant": 12.3, "mean_born_charges_e": {"Hf": 4.74, "O": -2.16, "Si": 3.53}}, "run_times": ["r²SCAN+rVV10 relaxation, perturbation theory with a field and Allen–Feldman sums in our DFT code, 6 runs (99 to 102 atoms): 605 to 788 s each on 16 vCPUs (AMD EPYC)."]}